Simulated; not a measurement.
{"formula": "CuInO2", "space_group": "P6_3/mmc", "property": "point defect", "of": {"defect": "Cl on O's site"}, "method": {"name": "r²SCAN supercell at one k-point, searched from several starting structures in PBEsol, relaxed in VASP, given its energies by single points in our DFT code, corrected for its size, and set against HSE06's band edges", "program": "VASP 6.6.1 for the supercells' structures, with our DFT code for their energies, our DFT code for the band edges and the permittivity, and pydefect 0.10.1 for the correction", "known_error": "Twenty donors' levels were 0.15 eV from measured ones on average, but the seven deeper than 0.1 eV were 0.4 off and the worst 1.4; formation energies were 0.5 eV off for Schottky and Frenkel pairs, nearly all in halides, and a like calculation of neutral oxygen vacancies was 0.8 eV off. All those tests but the oxygen vacancies' had VASP's energies for the supercells, and not our DFT code's. The cells weren't relaxed again in our DFT code, which would usually change the energies only slightly."}, "notes": ["Charges from +1 to −1 were calculated, in a supercell of 72 atoms whose images lie 9.9 Å apart. There, at one mean-value k-point, away from Γ, VASP relaxed eleven defect structures with PBEsol, and then, with r²SCAN, the best at each charge that the defect held. A relaxation stops, often at its first step in the second functional, once it is predicted to gain under 4 meV more in the first or 8 meV in the second, and that gain is counted. One that runs out of steps may have up to 50 meV left. The size correction (after Kumagai and Oba) uses a static permittivity of 6.7 to 9.0 by axis.", "Only the nearest neighbours are listed, so longer bonds may be left out.", "The remaining notes are on the crystal's structure and ground state.", "r²SCAN binds monovalent Cu in oxides too weakly against divalent Cu and the metal, by about 0.1 eV for each Cu atom in our test against measurement. So it makes Cu₂O unstable against CuO and Cu, though the real one is stable.", "r²SCAN puts Cu's and Ag's filled d levels too high, so such a compound's gap is typically 0.8 to 1.5 eV too narrow, and can close."], "caution": "Some of these results are doubtful; see the notes after them.", "values": {"host_band_gap_eV": 1.68, "stable_charges": [1, 0], "further_charges_may_be_stable": true, "transition_levels": [{"charges": "+1/0", "above_valence_band_eV": 1.58, "below_conduction_band_eV": 0.1, "kind": "shallow donor"}], "formation_energy_with_fermi_level_at_valence_band_top_eV": {"+1": 1.01, "0": 2.59}, "formation_energy_with_fermi_level_in_mid_gap_eV": 1.85, "growth_for_these_energies": {"favours_the_defect": "most", "chemical_potentials_from_elements_at_0_K_eV": {"Cl": -1.2, "O": -1.54}, "in_equilibrium_with": ["the phases into which the crystal would decompose, in its place", "Cl₂ gas at 1000 K and 1 bar", "elemental Cu", "solid CuO from the Materials Project"]}}, "structure": {"cell": {"a": 3.307, "c": 11.545}, "sites": [["Cu", "2c", "1/3", "2/3", 0.25], ["In", "2a", 0, 0, 0], ["O", "4f", "1/3", "2/3", 0.0916]], "relaxed_in": "r²SCAN", "starting_structure": "a calculated one from the Open Quantum Materials Database"}, "ground_state": {"method": "r²SCAN", "program": "our DFT code", "energy_above_hull_meV_per_atom": 21, "magnetic_order": "none"}, "notes_on_the_results": {"notes": ["Aligned by the mean electrostatic potential, HSE06's valence-band top lies 0.79 eV below r²SCAN's, and its conduction-band bottom 0.20 eV above r²SCAN's, whose gap is 0.69 eV with the supercell's settings. Unless it is said below, a deep level stays put while those edges move, so its depth changes by that edge's shift.", "The formation energies and levels are from single points in our DFT code with r²SCAN, at the same k-point, on the structures that VASP relaxed: the perfect cell's and the defect's at a charge of +1. The elements' energies are our DFT code's too, as the chemical potentials are. The structures, the spins, the orbitals that decide which states count and the band masses are VASP's. So are r²SCAN's own gap and band edges above.", "The level (+1/0) is shallow: no deeper state of its electron was found by a search that began in PBEsol, and a hydrogen-like model with a calculated band mass of 0.5 free-electron masses binds it by roughly 0.1 eV.", "At a charge of +1, it has 1 Cu at 2.20 Å and 3 In at 2.62 to 2.74 Å, where O had 1 Cu at 1.83 Å and 3 In at 2.18 Å, and lies 0.7 Å off the site, and one Cu atom has moved 1.3 Å off its site.", "These energies put the crystal 21 meV per atom above its competing phases of other formulas, which is within the functional's error, so it is taken as level with them, which narrows the chemical potentials' range or fixes them.", "At a charge of −1 the extra electrons spread widely from each of the search's usual starting structures that settled in PBEsol, whose conduction band lies too low. So four distorted starting structures were relaxed again at a k-point where that band lies 1.09 eV higher. None gave a settled structure with those electrons localised in the gap. A DX centre isn't ruled out.", "Cl₂ and O₂ are taken as no richer than at 1000 K and 1 bar, and all else is at 0 K. The supercell's shape and volume were held, and the strain around this Cl reaches its images, so the formation energies may be too high or too low."]}, "run_times": {"this_property": ["Our DFT code, r²SCAN single point (8 atoms, 98 k-points): 5 s on 4 vCPUs (AMD EPYC).", "Our DFT code, HSE06 single point with band energies (8 atoms, 192 k-points, bands at 2 k-points): 37 s on 16 vCPUs (AMD EPYC).", "Our DFT code, r²SCAN single point with band energies (8 atoms, 243 k-points, bands at 4 k-points): 5 s on 4 vCPUs (AMD EPYC).", "Our DFT code, r²SCAN DFPT Γ-point phonons, permittivity and Born charges with their ground state (8 atoms, 300 k-points, further k-points of its own for the field's response): 36 s on 16 vCPUs (AMD EPYC).", "pydefect, finite-size charge corrections, 9 runs: 2 to 3 s each on 4 vCPUs, summing to 19 s.", "Our DFT code, r²SCAN single point, 2 runs (72 atoms, 1 k-point): 30 s (charged cell) and 44 s on 4 vCPUs (Intel Xeon).", "Its runs, timed or not, include those on the perfect crystal, and any on an element, but not those behind its hull of competing phases."]}}